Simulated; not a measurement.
{"formula": "Nb4CoSi", "space_group": "P4/mcc", "property": "electric field gradients and quadrupole couplings", "method": {"name": "r²SCAN", "program": "dft", "known_error": "In our tests on 74 crystals, 83 quadrupole couplings of various elements lay typically 10% from the measured ones, and within 25% four times in five, though small ones can be far off."}, "notes": ["The gradients are for atoms at rest. Vzz is the tensor's principal value of largest size. A coupling is the size of eQVzz/h, for the isotope's tabulated quadrupole moment Q (Stone, IAEA, INDC(NDS)-0833, 2021).", "The remaining notes are on the crystal's structure and ground state.", "r²SCAN puts the magnetic metals Cr, Fe and Co too low in energy beside many of their compounds, so one that has been made can seem unstable, most of all where that element is among its competing phases."], "caution": "Some of these results are doubtful; see the notes after them.", "structure": {"cell": {"a": 6.184, "c": 4.999}, "sites": [["Nb", "8m", 0.1519, 0.3324, 0], ["Co", "2a", 0, 0, 0.25], ["Si", "2c", 0.5, 0.5, 0.25]], "relaxed_in": "r²SCAN", "starting_structure": "a calculated one from the Materials Project"}, "values": {"sites": {"Nb": {"Vzz_1e21_V_per_m2": 4.9, "asymmetry": 0.23, "Vzz_axis": "at right angles to c", "isotope": "93Nb", "quadrupole_coupling_size_MHz": 37.9, "highest_NQR_line_MHz": 6.29}, "Co": {"Vzz_1e21_V_per_m2": 2.06, "asymmetry": 0.0, "isotope": "59Co", "quadrupole_coupling_size_MHz": 20.9, "highest_NQR_line_MHz": 4.47}, "Si": {"Vzz_1e21_V_per_m2": 3.76, "asymmetry": 0.0}}}, "ground_state": {"method": "r²SCAN", "program": "dft", "energy_above_hull_meV_per_atom": 25, "magnetic_order": "none"}, "notes_on_the_results": {"notes": ["By Löwdin's projections, Nb's d orbitals hold 4.33 electrons, and dxy + dx²−y² − (dxz + dyz)/2 − dz² is −0.02, with z along the axis of Vzz. These counts move charge from anions to cations, so they compare only between sites with like neighbours, and to about 0.03 electron. A positive imbalance makes Vzz more positive, but uneven p orbitals, which aren't counted, often outweigh it.", "At Co and Si, a coarser mesh of k-points may change the gradient by up to a quarter, or by 0.04 × 10²¹ V/m² where it is small."]}, "run_times": {"this_property": ["r²SCAN single point with electric field gradients (12 atoms, 1,008 k-points): 11 s on 16 vCPUs (AMD EPYC).", "r²SCAN single point with electric field gradients (12 atoms, 448 k-points): 18 s on 4 vCPUs (AMD EPYC).", "r²SCAN single point (12 atoms, 448 k-points): 25 s on 4 vCPUs (AMD EPYC).", "Together these used 5.8 vCPU-minutes."]}}